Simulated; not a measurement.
{"material": "amorphous Si₈₇Al₁₃ oxynitride with 22% N", "family": "silicate glasses and oxynitrides", "design": {"base": "Si", "second": "Al", "second_percent": 13, "third": null, "third_percent": 0, "fourth": null, "fourth_percent": 0, "nitrogen": 22}, "nominal_atomic_percent": {"Al": 4.74, "N": 13.98, "O": 49.57, "Si": 31.71}, "method": "One cell of this glass, which learned potentials quenched from the melt and DFT then relaxed. One cell's values scatter about the glass's. Springs kept the hot anions from pairing. So fast a quench leaves more disorder than a real glass has, and the composition may really crystallise or unmix. VASP then calculated the cells in r²SCAN+rVV10 at one k-point, without spin. A cell counts as relaxed if no force is over 0.15 eV/Å. A learned potential proposes how the ions follow a strain or a field, and directions in which it slides are pinned. That can leave one cell's modulus a fifth too high. The moduli are Voigt's averages, an upper bound. Neighbours are counted within 1.32 times the cation's usual distance to its three nearest anions, and their means are over the cations. The mean bond length averages each kind of bond's median. The formation energy is from the elements' crystals and molecules, whose runs had their own cutoff and k-meshes, with no correction. The electrons' responses are plain r²SCAN's. The spectrum is of independent electrons on a finer mesh, with the empty bands raised by HSE06's shift. Tauc's line is fitted where α is 30,000 to 200,000 per cm, and no gap is given where it ends well below the cells' lowest transitions. The index is at 633 nm, from ε∞ in a finite field, with that spectrum's dispersion.", "check_against_measurements": {"summary": "Against measurements on dense films and bulk glasses of oxides and oxynitrides, this method's mean error, and its root-mean-square error in a change, were: density 1% low and 5% (45 cases); Young's modulus 18% low and 21% (29 cases); index 1% high and 3% (34 cases); dielectric constant κ 3% low and 37% (76 cases); Tauc gap 13% low and 23% (31 cases, and 1 with no value). Over amorphous materials of all sorts, they were 1% high and 2% for 50 bond lengths, and 1% high and 13% for 53 coordination numbers. No formation energy or thermal conductivity was compared.", "properties": {"density": {"bar": "met", "least_change_taken_as_resolved": "12%"}, "Young's modulus": {"bar": "missed, with an error in a change of 21% (23% among films), against a bar of 11% and 64% for predicting no change", "least_change_taken_as_resolved": "26%"}, "refractive index": {"bar": "missed, with an error in a change of 4.1% among films, against a bar of 3.5% and 19% for predicting no change", "least_change_taken_as_resolved": "7%"}, "dielectric constant κ": {"bar": "missed, with an error in a change of 37% (45% among films), against a bar of 15% and 90% for predicting no change", "least_change_taken_as_resolved": "45%"}, "Tauc gap": {"bar": "missed, with an error in a change of 23%, against a bar of 9% and 39% for predicting no change", "least_change_taken_as_resolved": "26%"}, "mean bond length": {"bar": "missed, with an error in a change of 2.7% among films, against a bar of 2% and 22% for predicting no change", "least_change_taken_as_resolved": "4%"}, "mean coordination number": {"bar": "missed, with an error in a change of 13% (15% among films), against a bar of 10% and 69% for predicting no change", "least_change_taken_as_resolved": "17%"}}}, "atoms_in_the_cell": {"Al": 4, "N": 14, "O": 49, "Si": 32}, "density_g_per_cm3": 2.631, "youngs_modulus_gpa": 110.895, "mean_coordination": 4.0, "mean_bond_length_angstrom": 1.675, "formation_energy_ev_per_atom": -2.475, "static_dielectric_constant": 5.3, "refractive_index": 1.635, "tauc_gap_ev": 5.841, "bulk_modulus_gpa": 71.139, "shear_modulus_gpa": 44.709, "electronic_dielectric_constant": 2.632, "hse06_gap_between_levels_at_gamma_ev": 5.228, "failures": [], "structure_from_the_learned_potential": {"cubic_cell_side_angstrom": 10.802, "positions_angstrom": {"Al": [[6.528, 6.683, 2.332], [9.918, 5.892, 6.551], [6.975, 0.713, 9.612], [9.144, 2.546, 0.438]], "N": [[6.158, 10.349, 8.385], [8.441, 9.766, 1.861], [0.758, 0.675, 9.2], [10.576, 8.459, 0.693], [8.222, 1.712, 1.759], [7.758, 8.173, 8.884], [5.579, 8.757, 5.695], [5.988, 6.528, 7.203], [6.339, 8.499, 2.667], [3.269, 6.669, 6.145], [6.485, 2.276, 10.402], [8.367, 4.158, 0.084], [4.834, 0.671, 6.117], [6.832, 5.122, 3.36]], "O": [[5.116, 6.363, 1.406], [9.241, 5.733, 4.719], [4.212, 8.818, 7.641], [3.99, 8.772, 3.557], [1.52, 9.091, 2.609], [10.343, 1.81, 5.803], [5.869, 2.587, 4.342], [9.373, 0.58, 3.874], [10.448, 8.321, 8.767], [2.279, 1.926, 0.667], [5.343, 7.899, 10.04], [5.685, 3.112, 1.883], [9.961, 6.177, 10.334], [1.477, 2.58, 7.448], [7.62, 1.279, 5.709], [2.746, 0.078, 4.142], [6.294, 5.383, 10.187], [9.707, 7.777, 3.192], [10.711, 0.216, 1.658], [8.172, 6.93, 1.265], [6.115, 10.688, 4.038], [7.116, 4.454, 5.896], [3.145, 1.021, 9.151], [1.849, 4.454, 0.045], [3.115, 2.339, 4.821], [9.297, 10.484, 7.921], [9.759, 2.356, 8.184], [8.834, 1.033, 10.038], [3.844, 5.805, 9.895], [4.541, 4.325, 6.845], [2.215, 4.494, 5.413], [1.846, 8.657, 5.122], [0.992, 6.395, 4.072], [4.154, 4.431, 3.613], [10.006, 5.399, 2.143], [2.023, 10.132, 0.321], [5.913, 0.433, 1.662], [1.855, 3.6, 2.711], [8.65, 8.133, 6.639], [1.544, 6.919, 9.87], [2.257, 4.99, 8.126], [10.74, 2.933, 0.902], [10.502, 4.315, 6.565], [6.711, 3.853, 8.31], [6.788, 9.903, 10.722], [8.565, 5.85, 7.633], [8.72, 3.207, 4.272], [2.305, 0.349, 6.672], [0.504, 6.902, 6.547]], "Si": [[9.19, 0.424, 2.283], [9.199, 8.271, 1.732], [9.119, 8.885, 8.044], [10.291, 6.297, 3.492], [5.124, 6.387, 10.621], [1.955, 1.148, 8.021], [6.128, 1.16, 5.052], [6.93, 3.91, 9.941], [4.67, 7.577, 6.613], [2.769, 3.719, 4.071], [6.754, 9.819, 1.642], [7.59, 7.111, 7.536], [9.926, 0.882, 8.835], [6.574, 1.896, 1.291], [2.516, 9.334, 3.833], [5.628, 3.851, 3.31], [6.096, 4.768, 7.116], [9.108, 5.524, 0.725], [10.742, 2.851, 6.983], [1.474, 3.274, 1.122], [2.061, 0.763, 10.376], [1.666, 7.102, 5.481], [5.516, 9.147, 4.027], [5.215, 9.996, 6.993], [8.995, 1.735, 4.925], [3.076, 5.039, 6.707], [6.376, 8.965, 9.427], [0.061, 7.494, 10.094], [2.304, 5.494, 9.683], [3.239, 0.88, 5.446], [0.816, 9.7, 1.311], [7.955, 4.608, 4.534]]}}, "structure_relaxed_by_dft": {"cubic_cell_side_angstrom": 10.784, "positions_angstrom": {"Al": [[6.514, 6.67, 2.325], [9.893, 5.886, 6.541], [6.953, 0.722, 9.591], [9.123, 2.538, 0.432]], "N": [[6.154, 10.336, 8.372], [8.422, 9.751, 1.858], [0.757, 0.668, 9.182], [10.562, 8.444, 0.69], [8.2, 1.707, 1.754], [7.751, 8.165, 8.87], [5.572, 8.736, 5.695], [5.972, 6.509, 7.205], [6.328, 8.48, 2.662], [3.263, 6.648, 6.142], [6.462, 2.277, 10.385], [8.346, 4.149, 0.085], [4.826, 0.669, 6.104], [6.828, 5.114, 3.349]], "O": [[5.102, 6.327, 1.405], [9.224, 5.727, 4.715], [4.189, 8.814, 7.63], [3.992, 8.746, 3.564], [1.528, 9.061, 2.602], [10.338, 1.8, 5.802], [5.863, 2.581, 4.322], [9.356, 0.573, 3.872], [10.433, 8.326, 8.747], [2.281, 1.921, 0.665], [5.344, 7.891, 10.033], [5.666, 3.121, 1.872], [9.938, 6.17, 10.301], [1.493, 2.575, 7.435], [7.612, 1.288, 5.715], [2.747, 0.083, 4.117], [6.295, 5.389, 10.148], [9.687, 7.767, 3.193], [10.698, 0.211, 1.658], [8.155, 6.922, 1.256], [6.133, 10.663, 4.04], [7.1, 4.443, 5.88], [3.147, 1.013, 9.129], [1.842, 4.457, 0.055], [3.116, 2.341, 4.811], [9.281, 10.477, 7.882], [9.756, 2.366, 8.179], [8.806, 1.034, 10.015], [3.84, 5.8, 9.866], [4.525, 4.298, 6.835], [2.195, 4.485, 5.408], [1.845, 8.65, 5.121], [0.995, 6.387, 4.069], [4.143, 4.439, 3.617], [9.991, 5.396, 2.135], [2.037, 10.106, 0.317], [5.882, 0.438, 1.674], [1.841, 3.598, 2.709], [8.633, 8.101, 6.619], [1.544, 6.917, 9.85], [2.239, 4.973, 8.117], [10.719, 2.92, 0.893], [10.489, 4.314, 6.546], [6.694, 3.831, 8.292], [6.776, 9.906, 10.71], [8.549, 5.824, 7.632], [8.721, 3.201, 4.262], [2.297, 0.333, 6.649], [0.496, 6.895, 6.545]], "Si": [[9.174, 0.425, 2.28], [9.184, 8.259, 1.729], [9.103, 8.876, 8.013], [10.277, 6.288, 3.489], [5.117, 6.376, 10.601], [1.955, 1.13, 8.0], [6.123, 1.162, 5.048], [6.915, 3.902, 9.922], [4.656, 7.561, 6.615], [2.756, 3.719, 4.067], [6.735, 9.811, 1.647], [7.573, 7.086, 7.538], [9.906, 0.882, 8.817], [6.553, 1.896, 1.293], [2.517, 9.315, 3.826], [5.615, 3.855, 3.303], [6.079, 4.751, 7.103], [9.091, 5.516, 0.715], [10.738, 2.854, 6.971], [1.469, 3.268, 1.122], [2.061, 0.757, 10.356], [1.663, 7.096, 5.484], [5.521, 9.124, 4.03], [5.209, 9.983, 6.986], [8.988, 1.728, 4.924], [3.064, 5.02, 6.702], [6.372, 8.958, 9.418], [0.06, 7.489, 10.069], [2.299, 5.489, 9.669], [3.235, 0.88, 5.429], [0.824, 9.679, 1.307], [7.947, 4.599, 4.525]]}}, "run_times": ["melt and quench on the learned potential PET-MAD-S 1.6 (with VASP's single points, to correct its pressure), 6 runs (96 to 104 atoms): 5,469 to 7,789 s each on 4 vCPUs (AMD EPYC).", "r²SCAN+rVV10 relaxation in VASP, 6 runs (96 to 104 atoms): 220 to 524 s each on 16 vCPUs (AMD EPYC, Intel Xeon).", "r²SCAN response to a field in VASP, 4 runs (96 to 104 atoms): 1,194 to 2,447 s each on 16 vCPUs (AMD EPYC, Intel Xeon).", "r²SCAN+rVV10 force constants in VASP, 4 runs (96 to 104 atoms): 389 to 604 s each on 16 vCPUs (AMD EPYC, Intel Xeon).", "r²SCAN+rVV10 elastic constants in VASP, 6 runs (96 to 104 atoms): 537 to 1,073 s each on 16 vCPUs (AMD EPYC, Intel Xeon).", "HSE06 levels in VASP, 4 runs (96 to 104 atoms): 106 to 133 s each on 16 vCPUs (AMD EPYC).", "r²SCAN optical spectrum in VASP, 4 runs (96 to 104 atoms): 468 to 607 s each on 16 vCPUs (AMD EPYC, Intel Xeon).", "r²SCAN response to a field in VASP (again, by damped steps, as the Born charges had missed their sum rule), 2 runs (96 to 104 atoms): 1,887 to 3,807 s each on 16 vCPUs (AMD EPYC)."]}